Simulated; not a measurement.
{"formula": "AlNb3(AsO4)6", "space_group": "R3", "property": "Pockels effect", "method": {"name": "r²SCAN perturbation theory for χ⁽²⁾, the Raman tensors, the Born charges and the vibrations at Γ, in a clamped cell at 0 K and at low optical frequency", "program": "The DFT code, with our own scripts for combining those by Veithen, Gonze and Ghosez's formula", "known_error": "In our tests on ten bulk crystals with gaps over 1.5 eV in r²SCAN, a main entry was typically 16% from the measured one and 0.6 to 1.3 times it, but three or four times off against films of AlN and GaN, and other entries were rougher."}, "notes": ["r is in Voigt's notation, with x along a and z along c. Symmetry gives the entries that aren't listed, and all change sign in the inverted crystal.", "Each largest value is over all polarisations of the light and directions of the field. The field's sense, which isn't given, is the one that makes r positive, and its parts' signs follow that.", "A field E changes the refractive index n by −n³rE/2.", "The remaining notes are on the crystal's structure and ground state.", "In a wide-gap oxide of Ti, V, Nb, Ta, Mo or W, the gap in r²SCAN is typically 0 to 15% below the measured edge of absorption, by our tests."], "values": {"largest_r_pm_per_V": 1.98, "largest_n3r_pm_per_V": 12.0, "largest_n3r_over_the_permittivity_along_the_field_pm_per_V": 0.98, "of_the_largest_r": {"light_polarised": "along c", "field": "along c", "electrons_part_pm_per_V": 0.72, "ions_part_pm_per_V": 1.26, "clamped_permittivity_along_the_field": 12.3, "vibrations_that_give_most": [{"frequency_cm-1": 756, "part_pm_per_V": 0.49, "kinetic_energy": "87% on O and 13% on As"}, {"frequency_cm-1": 214, "part_pm_per_V": 0.44, "kinetic_energy": "85% on O and 10% on As"}]}, "r_pm_per_V": {"r33": 1.98, "r11": 0.97, "r22": -0.35, "r41": -0.1, "r13": -0.04, "r51": -0.03}, "electrons_parts_pm_per_V": {"r33": 0.72, "r11": 0.36, "r22": -0.2, "r41": 0.0, "r13": -0.11, "r51": -0.11}, "ions_parts_pm_per_V": {"r33": 1.26, "r11": 0.61, "r22": -0.15, "r41": -0.11, "r13": 0.07, "r51": 0.08}, "refractive_indices_for_light_polarised": {"across c": 1.849, "along c": 1.823}}, "structure": {"cell": {"a": 8.75, "c": 23.016}, "sites": [["Al", "3a", 0, 0, 0.0011], ["Nb", "3a", 0, 0, 0.2171], ["Nb", "3a", 0, 0, 0.4968], ["Nb", "3a", 0, 0, 0.7113], ["As", "9b", 0.0091, 0.735, 0.1013], ["As", "9b", 0.0161, 0.2951, 0.6078], ["O", "9b", 0.0208, 0.1943, 0.5457], ["O", "9b", 0.0692, 0.8537, 0.7556], ["O", "9b", 0.0882, 0.8837, 0.0491], ["O", "9b", 0.1579, 0.4773, 0.9317], ["O", "9b", 0.1548, 0.6665, 0.1128], ["O", "9b", 0.1608, 0.6834, 0.8323], ["O", "9b", 0.196, 0.4608, 0.3264], ["O", "9b", 0.2035, 0.0834, 0.9541]], "relaxed_in": "r²SCAN", "starting_structure": "a guess, made by putting other elements into another crystal's structure, and relaxing or resizing it with learned potentials"}, "ground_state": {"method": "r²SCAN", "program": "dft", "energy_above_hull_meV_per_atom": 0, "magnetic_order": "none"}, "notes_on_the_results": {"notes": ["The electrons' response keeps r²SCAN's own gap, which is about 3.7 eV on its k-mesh, though a mesh can miss the band edges. The cell is clamped, as above its acoustic resonances, so the part that a piezoelectric strain adds is left out.", "The product n³r is largest for about the same light and field as r.", "The ratio of n³r to the clamped permittivity along the field is largest for about the same light and field as r."]}, "run_times": {"this_property": ["r²SCAN DFPT Raman tensors and χ⁽²⁾ with their ground state (34 atoms, 2×2×2 k-mesh, further k-points of its own for the field's response): 7.0 min on 16 vCPUs (Intel Xeon).", "r²SCAN DFPT Γ-point phonons, permittivity and Born charges with their ground state (34 atoms, 25 k-points, further k-points of its own for the field's response): 65 s on 16 vCPUs (AMD EPYC).", "Together these used 2.1 vCPU-hours."]}}